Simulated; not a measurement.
{"formula": "Cu2SnI4", "space_group": "C2/m", "property": "spin–orbit splittings at the band edges", "method": {"name": "r²SCAN with spin–orbit coupling", "program": "dft", "known_error": "In our tests on 11 semiconductors with no atom heavier than tellurium, r²SCAN's split-off energies were typically 5% under the measured ones (in Carrier and Wei, arXiv:cond-mat/0403409), while its gaps are usually too narrow, and its spin splittings have had only one test against measurement (Sakano et al., arXiv:1205.3005)."}, "notes": ["The bands, and so the gap, were made self-consistent with spin–orbit coupling, with no atom moved.", "The crystal has an inversion, which with time reversal keeps every level twofold, so no band's spins are split.", "Coordinates of k are in the reciprocal axes of the conventional cell.", "The remaining notes are on the crystal's structure and ground state.", "r²SCAN binds monovalent Cu in halides too weakly against divalent Cu and the metal, by 0.3 to 0.5 eV for each Cu atom in our tests against measurement. So it makes the real CuCl, CuBr and CuI unstable, and halides with less Cu too stable.", "r²SCAN+rVV10 puts Cu's and Ag's filled d levels too high, so such a compound's gap is typically 1 to 2 eV too narrow, and can close."], "structure": {"cell": {"a": 14.452, "b": 4.315, "c": 7.603, "beta": 98.45}, "sites": [["Cu", "4i", 0.4075, 0, 0.4596], ["Sn", "2a", 0, 0, 0], ["I", "4i", 0.1243, 0, 0.3822], ["I", "4i", 0.364, 0, 0.1244]], "relaxed_in": "r²SCAN+rVV10", "starting_structure": "a calculated one from the Alexandria database"}, "values": {"r²SCAN_gap_without_the_coupling_eV": 1.9, "r²SCAN_gap_with_the_coupling_eV": 1.83, "valence_top_at": "near k = (0, 0.11, 0.5)", "conduction_bottom_at": "near k = (0.48, 0, 0.03)", "valence_spin_splitting_meV": 0, "valence_spin_splitting_coefficient_α_eV_Å": 0, "conduction_spin_splitting_meV": 0, "conduction_spin_splitting_coefficient_α_eV_Å": 0}, "ground_state": {"method": "r²SCAN+rVV10", "program": "dft", "energy_above_hull_meV_per_atom": 59, "magnetic_order": "none"}, "notes_on_the_results": {"notes": ["Without the coupling, neither edge is a threefold level that lies clear of the other bands, so no split-off energy is given."]}, "run_times": {"this_property": ["r²SCAN single point, 2 runs (7 atoms): 7 s (48 k-points) and 26 s (160 k-points) on 4 vCPUs (Intel Xeon).", "r²SCAN single point with band energies, 3 runs (7 atoms, 48 k-points): from 14 s (bands at 42 k-points) to 26 s (bands at 99 k-points) on 4 vCPUs (Intel Xeon), summing to 59 s.", "r²SCAN+SOC single point with band energies (7 atoms, 48 k-points, with a search for the band edges over many further k-points): 19 s on 16 vCPUs (Intel Xeon).", "Together these used 11 vCPU-minutes."]}}